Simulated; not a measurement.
{"formula": "C8H6Cl2HgN4", "space_group": "P2/c", "property": "orbital make-up of the electronic states", "method": {"name": "r²SCAN+rVV10, with Löwdin's projections of the states", "program": "our DFT code", "known_error": "In our tests on 61 crystals, our DFT code and VASP agreed within 0.05 eV on a centre and 1 point on a share nine times in ten, but another choice of orbitals often changes a share by 10 to 60% of itself, and typically moves a centre by 0.1 eV, or by 0.3 for an early metal's d and 0.7 for a metal's p."}, "notes": ["Our DFT code projects the states on free atoms' orbitals, made orthogonal by Löwdin's method, and our own script averages over energy, so counts and shares are approximate.", "A shell's centre is the mean energy of the middle 80% of its filled states, over all its element's atoms, and its marks are the means around their 10% and 90% points. Its count includes its share of the bonds, so a formally empty shell has one too.", "What a shell has below the lowest energy that is counted, as in the 2s bands of N, O and F, is left out, so its count can be short.", "Energies are from the valence-band top, and states are counted down to −12 eV, or −17 for Hg 5d. A shell may have gaps between its marks, so its centre is a mean and needn't be a level. Weight in a distant band can pull a mark far out, and the centre too.", "The shares of the highest filled and the lowest empty state are means over any states that are degenerate with them. Those within 0.3 eV can differ, since a flatter band nearby can outweigh that state.", "The rest of the states lies in shells that aren't named, such as most elements' outer s, or in no orbital, as between the atoms. Most metals' empty p shells aren't projected on, so their neighbours' counts and shares take in part of that weight.", "These states are calculated without spin–orbit coupling, which would split Hg 5d.", "The remaining notes are on the crystal's structure and ground state.", "The gap in r²SCAN+rVV10 is typically 20 to 30% too narrow, by our tests."], "values": {"filled_shells": {"Hg 5d": {"electrons_per_atom": 10.0, "centre_eV": -5.05, "lower_mark_eV": -5.7, "upper_mark_eV": -3.0}, "C 2p": {"electrons_per_atom": 2.5, "centre_eV": -5.6, "lower_mark_eV": -9.5, "upper_mark_eV": -1.9}, "N 2p": {"electrons_per_atom": 3.4, "centre_eV": -4.1, "lower_mark_eV": -9.1, "upper_mark_eV": -0.9}, "H 1s": {"electrons_per_atom": 0.7, "centre_eV": -6.15, "lower_mark_eV": -9.4, "upper_mark_eV": -3.1}, "Cl 3p": {"electrons_per_atom": 5.6, "centre_eV": -1.46, "lower_mark_eV": -3.9, "upper_mark_eV": -0.3}}, "shares_within_0.3_eV_of_the_valence_band_top_percent": {"Cl 3p": 56, "N 2p": 21, "Hg 5d": 13, "C 2p": 5, "H 1s": 1, "the rest": 4}, "shares_within_0.3_eV_of_the_conduction_band_bottom_percent": {"C 2p": 66, "N 2p": 26, "Cl 3p": 1, "the rest": 6}, "shares_of_the_highest_filled_state_percent": {"Cl 3p": 87, "Hg 5d": 13}, "shares_of_the_lowest_empty_state_percent": {"C 2p": 57, "N 2p": 33, "Cl 3p": 2, "the rest": 8}}, "structure": {"cell": {"a": 10.122, "b": 3.717, "c": 12.96, "beta": 90.19}, "sites": [["Hg", "2e", 0, 0.1091, 0.25], ["C", "4g", 0.241, 0.1007, 0.5801], ["C", "4g", 0.3197, 0.0244, 0.242], ["C", "4g", 0.4446, 0.0948, 0.7136], ["C", "4g", 0.4577, 0.2165, 0.6121], ["N", "4g", 0.2193, 0.0212, 0.1753], ["N", "4g", 0.357, 0.2194, 0.5455], ["H", "4g", 0.1576, 0.1058, 0.5275], ["H", "4g", 0.2993, 0.1266, 0.319], ["H", "4g", 0.4484, 0.3206, 0.9158], ["Cl", "4g", 0.0911, 0.4077, 0.8785]], "relaxed_in": "r²SCAN+rVV10", "starting_structure": "a measured one from the Crystallography Open Database"}, "ground_state": {"method": "r²SCAN+rVV10", "program": "our DFT code", "energy_above_hull_meV_per_atom": 270, "magnetic_order": "none"}, "notes_on_the_results": {"notes": ["The remaining notes are on the crystal's structure and ground state.", "The crystal's relaxation began in space group P-1 with 42 atoms in the primitive cell, and ended within 0.03 Å of the higher symmetry of space group P2/c."]}, "run_times": {"this_property": ["Our DFT code, r²SCAN+rVV10 single point with density of states (42 atoms, 63 k-points, 450-point k-mesh for the density of states): 2.0 min on 16 vCPUs (AMD EPYC)."]}}